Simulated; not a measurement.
{"material": "amorphous SiO₂/largely crystalline HfO₂ with an oxide layer of 75% Ba and 25% B", "family": "dipole layers between amorphous silica and largely crystalline hafnia", "design": {"dopant": "B", "codopant": "Ba", "share": 75}, "added_cations_1e14_per_cm2": {"B": 1.81, "Ba": 5.44}, "method": "Learned potentials made this structure. NEP89 quenched the two films, and PET-MAD relaxed them, and then, with every mass set to 25 u, melted the middle of the stack at 5000 K, held it at 3200 K for 4.5 ps, cooled it to 1400 K in 9 ps and then to 100 K, and relaxed it. r²SCAN at 500 eV (PAW, Γ point, dipole correction) then relaxed it for up to 12 steps, towards 0.12 eV/Å. Atoms tagged 0 stayed where the potentials put them, and those tagged 2 moved as one body. The undoped stacks' and crystalline oxides' values were calculated beforehand in the DFT code, with the same PAW files. A threshold shift is the vacuum step of a blank, which is the same stack with a layer of HfO₂, less this stack's.", "check_against_measurements": "This method missed its check: for six elements, differences between mean shifts were 0.32 V off, where 0.25 was allowed and predicting no change gives 0.44. That supports a large change's direction, and not its size. The other quantities are unchecked. No measured shift was compared for B. No measured shift was compared for Ba.", "limits": "There is no silicon channel, gate metal or fixed charge, and the layer was put at the interface by hand. The potentials have no explicit long-range electrostatics. PET-MAD's energies favour large dipoles more than r²SCAN's do, so it probably exaggerates differences between layers. The slab's free faces can set its gap. The melt's height is fixed by an assumed volume for each oxide, which the added thickness mostly repeats.", "note": "This is one small glass. Its step scatters from glass to glass by 0.6 to 1.2 V, depending on the layer, so only the mean of many is a prediction. A state's shares are as the DFT code divides it among the atoms, and another division would give other shares.", "zero_of_the_shifts": "The blank only adds HfO₂ to HfO₂, which should shift nothing, yet its vacuum step lies 0.26 ± 0.05 V from that of the stack with no layer, for an unknown cause. So the zero of these shifts is unsure by about that much, and those from the blank were mostly more negative than the measured ones.", "threshold_shift_of_all_cells_V": {"mean": -1.201, "standard_error": 0.093, "cells": 127, "mean_from_the_stack_with_no_layer": -0.94}, "r2SCAN": {"vacuum_step_hafnia_less_silica_eV": -2.035, "slab_gap_eV": 3.092, "highest_filled_state_shares": {"Si": 0.03, "O": 0.94, "Hf": 0.0, "Ba": 0.03, "B": 0.0}, "lowest_empty_state_shares": {"Si": 0.0, "O": 0.44, "Hf": 0.55, "Ba": 0.0, "B": 0.0}, "threshold_shift_V": 0.495, "largest_force_left_eV_per_angstrom": 0.098, "dopants": {"B": {"effective_coordination_number": 2.91, "oxygen_bond_angstrom": 1.377, "share_of_its_oxygens_on_Si": 0.17, "share_of_its_oxygens_on_Hf": 0.5}, "Ba": {"effective_coordination_number": 4.98, "oxygen_bond_angstrom": 2.674, "share_of_its_oxygens_on_Si": 0.64, "share_of_its_oxygens_on_Hf": 0.44}}, "Si_O_Si_bridges": 43, "oxygens_on_one_Si": 11, "O_O_bonds": 0}, "structure_from_the_learned_potentials": {"cell_angstrom": [10.5, 10.5, 30.0], "elements": "Si O Si O O O O Si Si Si O Si Si O O O O O Si O O O Si Si O O Si O O Si Si O Si O O O O O Si O O Si O O O O O Si Si O O O O Si Si O O O O O O Si Si O O O O Si O Si O O O Hf Hf O Hf Hf O Hf Hf O O O O O O O O O Hf Hf Hf O O O O O O O Hf Hf Hf Hf O O O O Hf O O O Hf O O Hf O O O O O Hf O O O O O Hf O O O O Hf O Hf Hf Hf Hf O O O O O Hf O Ba O O Ba O B O O Ba Ba O O O Ba Ba B", "tags": "11111001000011011001110101010110000100111000010100101100000111001011101122211121121121111122211112121112121211111212221211212212111211111211122111111111111111111", "positions_angstrom": [[6.676, 6.81, 10.008], [9.046, 8.738, 12.504], [3.274, 4.74, 12.089], [1.595, 1.848, 13.455], [7.054, 0.719, 9.656], [4.228, 0.771, 6.247], [3.615, 0.023, 8.602], [0.668, 3.783, 10.788], [8.544, 1.323, 6.363], [1.654, 8.799, 6.867], [7.317, 7.693, 6.344], [6.32, 3.353, 6.399], [8.046, 4.267, 11.223], [7.543, 3.273, 10.045], [10.498, 6.438, 8.788], [7.28, 5.681, 11.052], [9.695, 4.486, 11.022], [3.289, 8.769, 6.698], [4.272, 9.977, 7.217], [6.884, 8.254, 10.592], [10.405, 1.257, 15.324], [7.769, 3.676, 12.703], [1.027, 1.058, 6.079], [6.443, 2.238, 9.464], [3.034, 5.487, 8.264], [5.137, 2.208, 10.465], [7.544, 6.204, 6.987], [1.611, 4.64, 11.888], [8.376, 9.32, 8.228], [4.585, 2.018, 12.008], [1.559, 1.406, 15.002], [3.107, 3.1, 7.373], [0.102, 6.146, 7.209], [7.594, 2.522, 5.815], [7.888, 10.376, 5.947], [0.742, 10.216, 12.315], [9.104, 5.886, 6.68], [1.35, 9.315, 8.409], [1.644, 1.109, 11.915], [9.438, 10.4, 10.441], [0.584, 2.3, 11.363], [2.081, 4.222, 7.909], [1.308, 1.248, 7.684], [0.946, 4.78, 6.901], [2.177, 1.953, 5.3], [3.975, 3.389, 12.646], [8.712, 1.345, 8.008], [9.636, 10.194, 12.051], [7.343, 9.203, 6.947], [6.665, 4.953, 6.407], [5.744, 1.444, 12.982], [1.139, 9.95, 5.82], [3.363, 0.93, 12.019], [3.589, 6.136, 9.645], [8.544, 0.18, 9.132], [5.803, 9.532, 7.339], [6.145, 2.661, 7.878], [0.892, 7.412, 6.559], [7.179, 6.339, 8.566], [8.451, 3.41, 15.463], [1.323, 3.772, 9.314], [9.18, 0.436, 14.682], [2.012, 0.276, 8.795], [4.918, 3.121, 5.562], [3.823, 4.83, 10.594], [10.025, 1.533, 5.718], [1.792, 0.564, 10.297], [8.645, 8.171, 14.056], [5.066, 6.789, 9.634], [3.613, 2.255, 6.073], [2.719, 7.292, 10.312], [9.409, 6.812, 14.435], [2.001, 9.801, 22.851], [9.007, 8.129, 23.981], [0.268, 5.693, 22.373], [2.146, 2.026, 19.784], [8.973, 2.833, 21.763], [2.356, 2.846, 17.758], [9.016, 4.703, 22.878], [3.581, 5.935, 18.508], [5.59, 7.957, 20.139], [7.258, 6.884, 24.109], [5.514, 2.002, 19.794], [7.368, 1.263, 21.522], [5.505, 1.737, 23.555], [3.655, 7.93, 14.413], [7.286, 6.506, 20.417], [5.249, 7.044, 18.347], [3.847, 1.452, 17.792], [3.769, 1.228, 21.574], [3.748, 0.402, 23.388], [7.249, 0.401, 23.4], [5.504, 8.138, 23.974], [3.852, 9.012, 20.62], [2.432, 0.142, 15.388], [7.254, 1.488, 17.815], [2.11, 10.057, 19.211], [3.76, 9.324, 24.691], [0.312, 2.304, 18.048], [9.008, 1.733, 23.571], [0.459, 0.686, 19.4], [7.056, 2.508, 14.225], [3.848, 0.477, 19.648], [3.768, 5.696, 22.371], [3.745, 6.349, 20.422], [2.006, 1.737, 23.553], [10.414, 6.193, 20.336], [1.996, 7.23, 22.174], [5.571, 2.74, 17.552], [3.78, 3.782, 21.343], [9.064, 2.942, 19.692], [7.703, 0.827, 15.165], [2.083, 2.779, 21.776], [5.518, 4.71, 22.868], [9.58, 4.831, 17.603], [0.247, 0.399, 23.398], [5.498, 7.23, 22.169], [3.757, 6.882, 24.112], [9.495, 9.367, 14.903], [0.253, 9.319, 24.7], [5.5, 9.914, 18.989], [7.056, 0.518, 19.605], [7.247, 9.322, 24.7], [1.909, 2.778, 15.838], [2.017, 4.707, 22.87], [0.258, 6.878, 24.118], [7.232, 3.799, 21.424], [7.272, 5.694, 22.371], [0.336, 3.799, 21.332], [7.282, 9.083, 20.519], [4.064, 4.141, 17.653], [5.506, 9.802, 22.839], [8.656, 2.988, 17.39], [0.168, 8.937, 20.425], [10.471, 4.462, 19.285], [8.902, 7.886, 20.262], [5.52, 2.827, 21.777], [2.003, 8.133, 23.98], [3.646, 6.018, 12.981], [2.193, 7.343, 18.414], [0.2, 1.227, 21.469], [9.01, 7.226, 22.173], [9.001, 9.797, 22.854], [2.029, 8.2, 20.216], [5.644, 2.666, 15.589], [0.292, 7.46, 10.774], [0.079, 9.926, 17.639], [8.876, 8.246, 18.176], [5.059, 9.935, 15.114], [1.869, 4.586, 18.751], [9.449, 9.494, 18.178], [2.175, 6.093, 14.866], [7.126, 8.23, 14.537], [4.56, 9.045, 11.033], [7.535, 6.4, 16.646], [9.006, 0.804, 13.057], [7.006, 4.082, 17.765], [8.969, 10.468, 19.124], [1.332, 8.35, 15.891], [0.174, 4.517, 14.318], [3.159, 6.69, 14.141]]}, "structure_after_r2SCAN": {"cell_angstrom": [10.5, 10.5, 30.0], "elements": "Si O Si O O O O Si Si Si O Si Si O O O O O Si O O O Si Si O O Si O O Si Si O Si O O O O O Si O O Si O O O O O Si Si O O O O Si Si O O O O O O Si Si O O O O Si O Si O O O Hf Hf O Hf Hf O Hf Hf O O O O O O O O O Hf Hf Hf O O O O O O O Hf Hf Hf Hf O O O O Hf O O O Hf O O Hf O O O O O Hf O O O O O Hf O O O O Hf O Hf Hf Hf Hf O O O O O Hf O Ba O O Ba O B O O Ba Ba O O O Ba Ba B", "tags": "11111001000011011001110101010110000100111000010100101100000111001011101122211121121121111122211112121112121211111212221211212212111211111211122111111111111111111", "positions_angstrom": [[6.652, 6.868, 9.97], [9.013, 8.88, 12.47], [3.153, 4.858, 12.156], [1.594, 2.043, 13.36], [7.053, 0.741, 9.672], [4.228, 0.771, 6.247], [3.615, 0.023, 8.602], [0.615, 3.837, 10.753], [8.544, 1.323, 6.363], [1.654, 8.799, 6.867], [7.317, 7.693, 6.344], [6.32, 3.353, 6.399], [8.01, 4.353, 11.174], [7.517, 3.314, 10.038], [10.498, 6.438, 8.788], [7.214, 5.75, 11.035], [9.646, 4.542, 10.967], [3.289, 8.769, 6.698], [4.272, 9.977, 7.217], [6.921, 8.318, 10.512], [10.296, 1.547, 15.148], [7.744, 3.837, 12.678], [1.027, 1.058, 6.079], [6.437, 2.263, 9.46], [3.034, 5.487, 8.264], [5.107, 2.262, 10.438], [7.544, 6.204, 6.987], [1.518, 4.697, 11.869], [8.376, 9.32, 8.228], [4.543, 2.138, 11.986], [1.451, 1.69, 14.918], [3.107, 3.1, 7.373], [0.102, 6.146, 7.209], [7.594, 2.522, 5.815], [7.888, 10.376, 5.947], [0.711, 10.345, 12.362], [9.104, 5.886, 6.68], [1.35, 9.315, 8.409], [1.625, 1.202, 11.889], [9.485, 10.45, 10.405], [0.541, 2.327, 11.26], [2.081, 4.222, 7.909], [1.308, 1.248, 7.684], [0.946, 4.78, 6.901], [2.177, 1.953, 5.3], [3.93, 3.507, 12.61], [8.712, 1.345, 8.008], [9.617, 10.332, 12.032], [7.343, 9.203, 6.947], [6.665, 4.953, 6.407], [5.697, 1.619, 12.99], [1.139, 9.95, 5.82], [3.352, 1.016, 12.024], [3.562, 6.252, 9.614], [8.544, 0.18, 9.132], [5.803, 9.532, 7.339], [6.145, 2.661, 7.878], [0.892, 7.412, 6.559], [7.179, 6.339, 8.566], [8.277, 3.794, 15.424], [1.329, 3.796, 9.309], [9.036, 0.732, 14.58], [2.012, 0.276, 8.795], [4.918, 3.121, 5.562], [3.778, 5.067, 10.704], [10.025, 1.533, 5.718], [1.81, 0.545, 10.307], [8.491, 8.433, 14.0], [5.055, 6.881, 9.561], [3.613, 2.255, 6.073], [2.722, 7.467, 10.213], [9.227, 7.102, 14.502], [1.734, 10.42, 22.73], [8.74, 8.749, 23.86], [0.001, 6.312, 22.252], [1.866, 2.7, 19.649], [8.706, 3.446, 21.663], [2.115, 3.456, 17.608], [8.75, 5.323, 22.757], [3.306, 6.552, 18.346], [5.327, 8.565, 20.007], [6.991, 7.504, 23.988], [5.251, 2.589, 19.705], [7.11, 1.871, 21.412], [5.239, 2.357, 23.434], [3.506, 8.011, 14.585], [7.013, 7.106, 20.297], [4.98, 7.669, 18.21], [3.577, 2.046, 17.709], [3.481, 1.849, 21.46], [3.482, 1.021, 23.267], [6.983, 1.021, 23.279], [5.238, 8.757, 23.854], [3.598, 9.617, 20.522], [2.303, 0.433, 15.38], [6.949, 2.049, 17.704], [1.826, 10.707, 19.202], [3.493, 9.943, 24.57], [0.044, 2.937, 17.904], [8.741, 2.353, 23.45], [0.172, 1.328, 19.277], [6.889, 2.846, 14.21], [3.598, 1.088, 19.542], [3.501, 6.316, 22.25], [3.485, 6.934, 20.276], [1.74, 2.357, 23.432], [10.151, 6.782, 20.214], [1.73, 7.85, 22.053], [5.289, 3.296, 17.411], [3.514, 4.399, 21.236], [8.816, 3.467, 19.602], [7.593, 1.194, 15.096], [1.815, 3.393, 21.655], [5.251, 5.33, 22.747], [9.248, 5.414, 17.57], [-0.02, 1.019, 23.277], [5.232, 7.849, 22.048], [3.491, 7.502, 23.991], [9.264, 9.66, 14.873], [-0.014, 9.939, 24.579], [5.241, 10.51, 18.901], [6.808, 1.105, 19.502], [6.98, 9.942, 24.579], [1.744, 3.103, 15.711], [1.75, 5.327, 22.749], [-0.009, 7.498, 23.997], [6.97, 4.413, 21.309], [7.006, 6.313, 22.25], [0.063, 4.414, 21.227], [7.048, 9.682, 20.39], [3.819, 4.727, 17.556], [5.24, 10.422, 22.718], [8.374, 3.53, 17.363], [-0.126, 9.537, 20.334], [10.237, 5.034, 19.169], [8.655, 8.463, 20.117], [5.253, 3.443, 21.66], [1.737, 8.752, 23.859], [3.346, 6.038, 13.22], [1.939, 7.993, 18.321], [-0.052, 1.833, 21.357], [8.744, 7.846, 22.052], [8.734, 10.416, 22.733], [1.76, 8.835, 20.111], [5.426, 3.19, 15.466], [0.292, 7.705, 10.622], [-0.112, 10.489, 17.552], [8.636, 8.844, 18.05], [4.824, 10.168, 14.925], [1.581, 5.241, 18.527], [9.224, 10.088, 18.044], [1.988, 6.27, 15.205], [6.94, 8.527, 14.353], [4.658, 9.224, 10.87], [7.245, 6.91, 16.567], [8.909, 0.962, 12.938], [6.717, 4.633, 17.673], [8.708, 11.097, 18.932], [1.07, 8.693, 15.854], [-0.028, 4.809, 14.268], [2.955, 6.78, 14.386]]}, "run_times": ["melt and quench of 2 cells with the learned potential PET-MAD, 64 runs (161 atoms): 2,412 to 5,776 s each on 4 vCPUs (AMD EPYC, Intel Xeon).", "r²SCAN relaxation, 127 runs (161 atoms): 145 to 1,361 s each on 16 vCPUs (AMD EPYC, Intel Xeon).", "HSE06 single point, 4 runs (161 atoms): 415 to 1,049 s each on 16 vCPUs (AMD EPYC, Intel Xeon)."]}